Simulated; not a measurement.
{"formula": "Nb8O3(PO4)(P2O7)7", "space_group": "P1", "property": "relaxed structure and formation energy", "method": {"name": "r²SCAN", "program": "dft", "known_error": "On oxides and halides in our tests, it missed measured formation enthalpies by 0.07 eV per atom and volumes by 1% on average. Its competing phases and elements may have used any of our builds. Put on one zero, their energies agreed within 0.13 meV per atom in nine of ten, but about one magnetic run in fifty ended in another state."}, "notes": ["DFT took every step of the relaxation. No distortion of lower symmetry was looked for, except any that an order of spins or orbitals brings, so the crystal may be unstable against one.", "The hull is built from a list of measured and predicted phases of these elements, in the same method. Most of those were relaxed by a learned potential and then loosely by DFT, which in a few left the potential's cell as it was.", "In our tests the cohesive energies of 22 transition metals missed by 0.4 eV per atom on average, and a compound carries its elements' errors in proportion.", "A label such as Nb1 counts that element's sites, in the structure's order.", "The formation energy is relative to bcc Nb, black P (measured enthalpies usually start from red P or else from white P, which lies higher) and O₂ molecules.", "r²SCAN can choose the wrong magnetic order, or give one to a crystal that really has none."], "caution": "Some of these results are doubtful; see the notes after them.", "structure": {"cell": {"a": 11.319, "b": 11.4, "c": 11.521, "alpha": 61.25, "beta": 60.8, "gamma": 60.7}, "sites": [["Nb", "1a", 0, 0, 0], ["Nb", "1a", 0.0012, 0.0059, 0.4982], ["Nb", "1a", 0.0019, 0.4971, 0.4991], ["Nb", "1a", 0.0141, 0.5006, 0.002], ["Nb", "1a", 0.4806, 0.0195, 0.0043], ["Nb", "1a", 0.4927, 0.4851, 0.9999], ["Nb", "1a", 0.4963, 0.0015, 0.5002], ["Nb", "1a", 0.4977, 0.4996, 0.5035], ["P", "1a", 0.0683, 0.8157, 0.8059], ["P", "1a", 0.1912, 0.6936, 0.1906], ["P", "1a", 0.2078, 0.3766, 0.7129], ["P", "1a", 0.2161, 0.2069, 0.3772], ["P", "1a", 0.2991, 0.8035, 0.294], ["P", "1a", 0.3166, 0.0535, 0.8149], ["P", "1a", 0.3895, 0.704, 0.7127], ["P", "1a", 0.6071, 0.2972, 0.2896], ["P", "1a", 0.6825, 0.6905, 0.9395], ["P", "1a", 0.6829, 0.9431, 0.1858], ["P", "1a", 0.6981, 0.1972, 0.7114], ["P", "1a", 0.7886, 0.6201, 0.2916], ["P", "1a", 0.7921, 0.7953, 0.6141], ["P", "1a", 0.8105, 0.3068, 0.8109], ["P", "1a", 0.9298, 0.1909, 0.1902], ["O", "1a", 0.0123, 0.0766, 0.1217], ["O", "1a", 0.0762, 0.806, 0.1228], ["O", "1a", 0.0845, 0.8786, 0.6502], ["O", "1a", 0.1116, 0.3402, 0.4256], ["O", "1a", 0.1169, 0.1171, 0.4342], ["O", "1a", 0.1213, 0.4545, 0.8184], ["O", "1a", 0.1296, 0.4033, 0.6238], ["O", "1a", 0.1317, 0.6142, 0.3426], ["O", "1a", 0.1522, 0.4872, 0.0333], ["O", "1a", 0.1525, 0.8817, 0.383], ["O", "1a", 0.2017, 0.997, 0.8543], ["O", "1a", 0.2266, 0.7471, 0.8112], ["O", "1a", 0.2431, 0.2143, 0.8063], ["O", "1a", 0.2683, 0.781, 0.1868], ["O", "1a", 0.2974, 0.5984, 0.1021], ["O", "1a", 0.2999, 0.2321, 0.2293], ["O", "1a", 0.314, 0.1202, 0.4731], ["O", "1a", 0.3446, 0.1756, 0.0039], ["O", "1a", 0.3516, 0.4036, 0.6217], ["O", "1a", 0.3686, 0.6613, 0.3848], ["O", "1a", 0.3907, 0.8973, 0.2028], ["O", "1a", 0.3954, 0.9722, 0.9189], ["O", "1a", 0.4065, 0.6169, 0.637], ["O", "1a", 0.4207, 0.8422, 0.6069], ["O", "1a", 0.4254, 0.0501, 0.6691], ["O", "1a", 0.4574, 0.3737, 0.9732], ["O", "1a", 0.4752, 0.6354, 0.8089], ["O", "1a", 0.5217, 0.3704, 0.1924], ["O", "1a", 0.5627, 0.6341, 0.9973], ["O", "1a", 0.5762, 0.9484, 0.332], ["O", "1a", 0.5779, 0.1573, 0.3922], ["O", "1a", 0.5885, 0.3819, 0.3687], ["O", "1a", 0.6054, 0.0213, 0.0813], ["O", "1a", 0.61, 0.1001, 0.8038], ["O", "1a", 0.6259, 0.3397, 0.623], ["O", "1a", 0.644, 0.5955, 0.3865], ["O", "1a", 0.6437, 0.811, 0.9863], ["O", "1a", 0.6839, 0.8765, 0.5352], ["O", "1a", 0.702, 0.7672, 0.7701], ["O", "1a", 0.7065, 0.4016, 0.9008], ["O", "1a", 0.7337, 0.218, 0.8162], ["O", "1a", 0.7542, 0.7821, 0.1958], ["O", "1a", 0.7698, 0.2564, 0.1899], ["O", "1a", 0.7986, 0.9998, 0.144], ["O", "1a", 0.8228, 0.5746, 0.951], ["O", "1a", 0.8432, 0.1222, 0.6178], ["O", "1a", 0.8659, 0.3884, 0.6588], ["O", "1a", 0.8678, 0.5411, 0.1878], ["O", "1a", 0.8707, 0.5948, 0.3768], ["O", "1a", 0.8796, 0.8863, 0.5718], ["O", "1a", 0.8903, 0.6568, 0.5815], ["O", "1a", 0.9184, 0.131, 0.3446], ["O", "1a", 0.9276, 0.1952, 0.8761], ["O", "1a", 0.9848, 0.9274, 0.8779], ["O", "1a", 0.9956, 0.306, 0.1094], ["O", "1a", 0.9971, 0.7058, 0.8777]], "relaxed_in": "r²SCAN", "before_relaxation": {"source": "a calculated one from the Materials Project", "space_group": "R3", "cell": {"a": 11.872, "c": 29.376}, "sites": [["Nb", "3a", 0, 0, 0], ["Nb", "3a", 0, 0, 0.4994], ["Nb", "9b", 0.0042, 0.5025, 0.9993], ["Nb", "9b", 0.1734, 0.3483, 0.834], ["P", "3a", 0, 0, 0.3003], ["P", "3a", 0, 0, 0.6956], ["P", "3a", 0, 0, 0.8045], ["P", "9b", 0.0206, 0.7606, 0.5652], ["P", "9b", 0.022, 0.7609, 0.065], ["P", "9b", 0.0944, 0.4053, 0.6013], ["P", "9b", 0.0938, 0.4073, 0.1007], ["O", "3a", 0, 0, 0.2504], ["O", "3a", 0, 0, 0.7481], ["O", "9b", 0.0014, 0.138, 0.4583], ["O", "9b", 0.0009, 0.8614, 0.0399], ["O", "9b", 0.0036, 0.503, 0.2521], ["O", "9b", 0.0097, 0.6566, 0.0317], ["O", "9b", 0.01, 0.6874, 0.8664], ["O", "9b", 0.0166, 0.338, 0.7994], ["O", "9b", 0.0194, 0.3398, 0.3005], ["O", "9b", 0.0386, 0.4401, 0.0592], ["O", "9b", 0.0426, 0.4382, 0.5596], ["O", "9b", 0.0587, 0.9177, 0.8185], ["O", "9b", 0.0606, 0.9204, 0.3226], ["O", "9b", 0.1023, 0.7339, 0.772], ["O", "9b", 0.1073, 0.7362, 0.2728], ["O", "9b", 0.1385, 0.1384, 0.5403], ["O", "9b", 0.1398, 0.0003, 0.9601], ["O", "9b", 0.1421, 0.0631, 0.6786], ["O", "9b", 0.1532, 0.0633, 0.1762], ["O", "9b", 0.1674, 0.8325, 0.0828]]}}, "values": {"formation_energy_eV_per_atom": -2.505, "energy_above_hull_meV_per_atom": 26, "cohesive_energy_eV_per_atom": 5.81, "band_gap_eV": 0.21, "gap_is_direct": false, "least_direct_gap_eV": 0.26, "density_g_per_cm3": 3.26, "volume_Å3_per_atom": 13.58, "magnetic_order": "ferromagnetic", "kind_of_order_is_decided_in_this_method": true, "net_moment_μB_per_formula_unit": 3.0, "dimensions_of_bonding": 3, "is_polar": true, "nearest_neighbours_Å": {"P–O": 1.45, "Nb–O": 1.69}, "neighbours": {"Nb1, Nb3 and Nb8": "6 O at 1.93 to 2.09 Å [NbO₆ octahedron, angles 85 to 95°]", "Nb2 and Nb7": "6 O at 1.91 to 2.02 Å [NbO₆ octahedron, angles 87 to 94°]", "Nb4, Nb5 and Nb6": "6 O (1 at 1.69 and 5 at 2.01 to 2.22 Å) [NbO₆ octahedron, uneven bonds, angles 77 to 104°]", "P1, P2, P3, P4, P5, P6, P7, P8, P9, P10, P11, P12, P13, P14 and P15": "4 O at 1.45 to 1.66 Å", "O1, O2, O3, O4, O5, O6, O7, O8, O10, O11, O15, O17, O19, O20, O21, O22, O23, O24, O25, O27, O28, O30, O31, O32, O33, O34, O35, O36, O38, O40, O44, O46, O47, O48, O49, O50, O51, O52, O53, O54, O55 and O56": "1 P at 1.50 to 1.58 Å and 1 Nb at 1.91 to 2.09 Å (P–O–Nb 136 to 178°)", "O9, O18 and O26": "1 Nb at 1.69 Å", "O12, O13, O14, O39, O41, O42 and O43": "2 P at 1.53 to 1.66 Å (138 to 153° apart)", "O16": "1 P at 1.45 Å", "O29, O37 and O45": "1 P at 1.50 to 1.51 Å and 1 Nb at 2.17 to 2.22 Å (P–O–Nb 143 to 147°)"}, "lowest_mixture_of_other_formulas": [{"formula": "Nb2(PO4)3", "space_group": "R-3c", "share_of_atoms": 0.646, "formation_energy_eV_per_atom": -2.595, "structure_is_from": "the Materials Project"}, {"formula": "Nb5O2(PO4)7", "space_group": "C2/c", "share_of_atoms": 0.213, "formation_energy_eV_per_atom": -2.613}, {"formula": "P2O5", "space_group": "Pnma", "share_of_atoms": 0.142, "formation_energy_eV_per_atom": -2.118, "structure_is_from": "the Materials Project"}], "energy_above_that_mixture_meV_per_atom": 26}, "notes_on_the_results": {"notes": ["The crystal's relaxation began in space group R3 with 79 atoms in the primitive cell, and didn't keep that symmetry.", "Through its 6 O, each Nb shares corners with 5 to 6 P. Through its 4 O, each P shares corners with 3 Nb and 0 to 1 P (P–O–P 138 to 153°).", "Started from a learned potential's guess instead, DFT ends with 65 of the 79 atoms over 0.15 Å from the places that are given, by up to 1.46 Å for O, in a cell that is strained by up to 2%. That is 88 meV higher for all 79 atoms together, though on another k-mesh.", "Another structure of this formula, one from the Materials Project in space group R3, lies 6 meV per atom above the crystal.", "The starting structure's symmetry leaves electrons in a partly filled degenerate level, so strains that split it were tried too, and led to this state.", "The band gap is indirect, from the zone-boundary point k = (0.5, 0.5, 0) to the zone-boundary point k = (0, 0.5, 0.5). Both edges of the gap belong to the majority spin. The least direct gap within one spin lies at the zone-boundary point k = (0.5, 0, 0.5). Here k is in the reciprocal axes of the conventional cell.", "Without a U, the gap in r²SCAN of a compound with moments on an open d shell can be several times too narrow."]}, "run_times": {"relaxation_and_ground_state": ["The learned potential PET-MAD, first guess at the structure, which DFT may not use (79 atoms): 38 s on 4 vCPUs (Intel Xeon).", "r²SCAN single point, 11 runs (spin-polarised): from 40 s (79 atoms, 16 k-points, light settings) to 75 min (158 atoms, 64 k-points) on 16 vCPUs, summing to 1.7 h.", "r²SCAN single point, 2 runs (158 atoms, 16 k-points, spin-polarised, light settings): 14 to 16 min each on 32 vCPUs.", "r²SCAN relaxation, 6 runs: from 66 s (79 atoms, 50 k-points, 8 steps) to 46 min (158 atoms, 24 k-points, spin-polarised, 19 steps) on 16 vCPUs, summing to 2.1 h.", "r²SCAN relaxation, with its SCF unconverged (79 atoms, 16 k-points, spin-polarised): 7.7 min on 16 vCPUs (Intel Xeon).", "r²SCAN relaxation (79 atoms, 16 k-points, spin-polarised, 33 steps): 77 min on 32 vCPUs (Intel Xeon).", "r²SCAN relaxation (79 atoms, 50 k-points, spin-polarised, 9 steps): 17 min on 16 vCPUs (AMD EPYC).", "r²SCAN single point, 54 runs: from 11 s (79 atoms, 16 k-points, light settings) to 11 min (158 atoms, 16 k-points, spin-polarised, light settings) on 16 vCPUs, summing to 2.3 h.", "r²SCAN single point (158 atoms, 64 k-points, spin-polarised): 20 min on 32 vCPUs (Intel Xeon).", "r²SCAN single point, with its SCF unconverged (158 atoms, 16 k-points, spin-polarised, light settings): 14 min on 16 vCPUs (AMD EPYC).", "r²SCAN single point with band energies, 3 runs (79 atoms, 48 k-points, spin-polarised): from 6.8 min (bands at 120 k-points) to 12 min (bands at 30 k-points) on 16 vCPUs, summing to 27 min.", "Together these used 182 vCPU-hours."]}}